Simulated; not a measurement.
{"material": "an amorphous solid of 62.5% Al₂O₃, 37.5% P₂O₅ by moles", "nominal_atomic_percent": {"Al": 21.74, "O": 65.22, "P": 13.04}, "how_its_cells_were_made": "The learned potential PET-MAD-S 1.6 cooled 6 melts of about 100 atoms (starting temperature 3800 to 4000 K) at 83 to 89 K/ps, with its pressure corrected to DFT's, to 45% of their starting temperature, and then to 300 K in a few ps. VASP, in r²SCAN+rVV10 without spin, then relaxed each glass's atoms and volume at 0 K. Springs kept the hot anions from pairing. So fast a quench leaves more disorder than a real glass has, and the composition may really crystallise or unmix.", "cell": "Number 6 of 6. One cell's values scatter about the glass's.", "atoms_in_the_cell": {"Al": 21, "O": 64, "P": 13}, "structure": {"method": "A learned potential's quench, last relaxed in r²SCAN+rVV10 by our DFT code.", "cubic_cell_side_angstrom": 10.594, "positions_angstrom": {"Al": [[3.18, 6.92, 7.87], [7.87, 9.17, 8.61], [5.55, 9.74, 4.12], [4.77, 5.57, 1.74], [1.66, 0.49, 0.16], [2.82, 1.43, 4.92], [5.67, 4.52, 3.9], [5.85, 0.51, 7.82], [2.39, 3.96, 3.02], [1.94, 7.08, 2.8], [8.6, 6.98, 10.51], [3.73, 7.88, 0.4], [8.18, 5.06, 2.19], [9.02, 4.35, 9.53], [6.64, 3.06, 8.56], [6.54, 0.54, 0.12], [1.68, 5.89, 5.25], [0.2, 5.42, 7.36], [9.83, 1.07, 4.51], [9.34, 1.19, 9.62], [7.86, 6.17, 7.84]], "O": [[1.85, 3.83, 1.3], [8.79, 1.12, 3.15], [8.04, 6.3, 6.12], [10.12, 7.72, 10.22], [6.09, 1.49, 9.26], [0.71, 9.54, 6.34], [4.84, 0.69, 0.75], [2.69, 10.24, 5.0], [10.37, 0.53, 8.24], [8.49, 2.69, 9.18], [4.71, 6.77, 6.99], [7.64, 7.46, 9.09], [4.2, 0.02, 7.67], [10.34, 2.69, 5.0], [2.62, 3.87, 9.51], [4.88, 3.83, 8.55], [1.5, 8.15, 4.31], [9.34, 8.96, 7.64], [9.62, 1.52, 0.79], [9.2, 8.02, 4.64], [7.2, 1.65, 1.33], [0.68, 7.78, 1.83], [6.69, 9.7, 7.54], [7.3, 4.69, 8.55], [4.66, 4.46, 0.36], [2.01, 7.9, 10.33], [9.26, 0.35, 6.01], [3.31, 6.6, 4.95], [6.35, 8.71, 2.95], [2.56, 0.75, 1.61], [5.7, 5.98, 4.86], [10.43, 6.01, 5.65], [8.76, 3.4, 2.22], [2.28, 2.38, 3.63], [6.42, 3.09, 4.59], [1.68, 1.78, 6.28], [8.76, 5.66, 3.77], [1.82, 4.13, 5.52], [3.68, 9.17, 1.61], [4.11, 4.48, 3.08], [1.53, 5.53, 3.48], [5.49, 7.22, 1.0], [8.55, 5.3, 0.42], [2.52, 10.5, 9.39], [6.52, 9.39, 0.55], [4.37, 2.0, 5.51], [1.14, 2.05, 10.17], [0.49, 9.83, 0.41], [3.28, 6.64, 1.71], [6.41, 2.05, 6.89], [4.37, 8.81, 9.54], [0.2, 4.29, 10.04], [6.42, 5.1, 2.41], [8.13, 10.52, 9.75], [5.01, 8.43, 5.14], [2.74, 8.6, 7.73], [4.48, 0.25, 3.21], [3.75, 6.06, 9.33], [0.2, 3.65, 7.27], [0.43, 10.46, 4.02], [6.34, 0.53, 4.95], [7.92, 7.53, 1.46], [1.79, 6.13, 7.16], [9.51, 5.74, 8.43]], "P": [[5.87, 1.92, 5.4], [9.06, 6.6, 4.97], [1.33, 9.57, 4.86], [6.57, 8.25, 1.52], [10.04, 10.18, 7.07], [1.41, 3.51, 10.49], [3.92, 0.09, 1.77], [4.05, 4.55, 9.57], [0.7, 8.31, 0.4], [3.46, 9.64, 8.59], [8.6, 1.93, 1.86], [0.86, 3.04, 6.01], [4.71, 6.97, 5.47]]}}, "density": {"method": "The volume that VASP's r²SCAN+rVV10 gave after the learned potential's quench.", "known_error": "It was 4% from the measured density (root mean square) in 45 oxide glasses and dense films.", "g_per_cm3": 2.78}, "thermal_conductivity": {"method": "Calculated by the harmonic theory of Allen and Feldman, in r²SCAN+rVV10 without spin, by our plane-wave PAW DFT code. That relaxed the cell's atoms again at its volume, to 0.003 eV/Å, and found its force constants by perturbation theory, at 500 eV and Γ. They were interpolated to 4×4×4 wavevectors, with the long-ranged forces of the Born charges. A mode's diffusivity sums its couplings to the others by the heat flux, and we gave that sum's delta function a Gaussian's standard deviation of 1.6 meV, which is four spacings of the lower half of the modes. The modes have Bose–Einstein statistics, and the structure is frozen at every temperature. Anharmonicity, the long free paths of sound waves, any electrons' heat and a film's interfaces are left out.", "known_error": "It usually reads low, and it failed its check on films. For about 55 bulk oxide glasses at room temperature, it gave a median 0.8 of the measured value, and 0.65 to 1.1 for eight in ten. About a quarter of those were measured as diffusivities, which we multiplied by our own heat capacities. For 19 oxide and nitride films the median was 0.8 too, but that range was 0.5 to 1.6, and it predicted the changes between one laboratory's films no better than assuming none. In–Zn and In–Ga–Zn oxides read 0.45 to 0.75, and no oxide of Hf or Zr could be checked. Other temperatures are nearly unchecked, and the cold values can be much lower still, as Si₃N₄'s was at 100 K.", "at_300_k_w_per_m_k": 0.915, "along_x_y_and_z_at_300_k_w_per_m_k": [0.854, 0.986, 0.906], "by_temperature_w_per_m_k": {"100 K": 0.423, "150 K": 0.606, "200 K": 0.741, "250 K": 0.84, "300 K": 0.915, "400 K": 1.02, "500 K": 1.08, "600 K": 1.12}}, "dielectric_response": {"method": "Perturbation theory in r²SCAN+rVV10 by our DFT code, on a shifted 2×2×2 mesh, with the ions' part from the harmonic modes at Γ. One soft mode can dominate that part in a cell.", "known_error": "These weren't themselves checked against measurements. In 356 oxide cells both constants were a median 2% above those of a method in VASP, whose static constant erred by about 25% against measured oxides. That one was 1.6 to 1.8 times too high for five of nine films with much La or Zr, and only 0.4 to 0.6 of the four highest measured constants, those of Nb₂O₅, SrTa₂O₆, LaLuO₃ and a bismuth borate.", "electronic_dielectric_constant": 2.48, "static_dielectric_constant": 5.89, "mean_born_charges_e": {"Al": 2.84, "O": -1.64, "P": 3.51}}, "run_times": ["r²SCAN+rVV10 relaxation, perturbation theory with a field and Allen–Feldman sums in our DFT code (98 atoms): 289 s on 16 vCPUs (AMD EPYC)."]}